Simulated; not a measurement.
{"formula": "TbB2", "space_group": "P6/mmm", "property": "relaxed structure and ground state", "method": {"name": "AM05", "program": "VASP 6.6.1", "in_general": "The crystal is relaxed with density functional theory in VASP, a plane-wave PAW code, using AM05, a GGA functional, with spin. DFT starts from a learned potential's guess (PET-MAD or PET-OMat) where that lies near the starting structure, and from the starting structure too where the guess goes far. A few collinear magnetic orders are tried wherever a moment survives, and the relaxation keeps the starting symmetry unless such an order lowers it. All this is at 0 K, for perfectly ordered crystals, without zero-point energy, spin–orbit coupling, a Hubbard U or long-range dispersion forces. VASP gives the energies, forces and stresses, and our own optimiser moves the atoms and the cell, with the stress corrected for the finite cutoff.", "caveats": ["Holding 4f in the core can leave false steps in formation energy against La and Lu, which keep it in the valence. We haven't measured them in AM05. A frozen 4f shell overstates the lanthanides' contraction. In our r²SCAN tests against measured cells, insulators' volumes were typically 2% too large with Pr or Nd and 1 to 2% too small with Dy to Tm, against 0.5% too large with Y, La or Lu.", "Our PAW files hold the 4f electrons of Tb in the core, as those of a trivalent ion, so its 4f moments and levels are left out unless a method treats that shell by name."]}, "notes": ["Tb is calculated as trivalent, with its 4f electrons held in the core, so their moment and levels are left out.", "Holding 4f in the core can leave false steps in formation energy against La and Lu, which keep it in the valence. We haven't measured them in AM05. A frozen 4f shell overstates the lanthanides' contraction. In our r²SCAN tests against measured cells, insulators' volumes were typically 2% too large with Pr or Nd and 1 to 2% too small with Dy to Tm, against 0.5% too large with Y, La or Lu."], "values": {"volume_Å3_per_atom": 11.93, "density_g_per_cm3": 8.37, "formation_energy_eV_per_atom": -0.578, "band_gap_eV": 0.0, "magnetic_order_without_4f_moments": "none"}, "structure": {"cell": {"a": 3.272, "c": 3.86}, "sites": [["Tb", "1a", 0, 0, 0], ["B", "2d", "1/3", "2/3", 0.5]], "relaxed_in": "AM05", "starting_structure": "a measured one from the Crystallography Open Database", "before_relaxation": {"space_group": "P6/mmm", "cell": {"a": 3.296, "c": 3.889}, "sites": [["Tb", "1a", 0, 0, 0], ["B", "2d", "1/3", "2/3", 0.5]]}}, "measured": ["Measured at an unlisted temperature: a = 3.296 Å and c = 3.889 Å (High Temperatures-High Pressures 22, 453, 1990; COD 1510844). The relaxed volume is 2.2% smaller."], "notes_on_the_results": {"notes": ["Relaxed TbB₂: space group P6/mmm, 3 atoms in the primitive cell, 11.93 Å³ per atom, 8.37 g/cm³", "Neighbours: Tb has 12 B at 2.70 Å and 6 Tb at 3.27 Å. B has 3 B at 1.89 Å and 6 Tb at 2.70 Å.", "Formation energy: −0.578 eV per atom, from hcp Tb (space group P6_3/mmc) and α-rhombohedral B (space group R-3m).", "Magnetism: no moments. No lower state came from starting with parallel spins. Tb's 4f moment is left out, since its 4f electrons are held in the core.", "Band gap (AM05): none, so it is a metal. The density of states at the Fermi level, averaged over about 0.1 eV, is 0.42 per eV per atom."]}, "run_times": {"this_calculation": ["VASP, AM05 single point, 3 runs (3 atoms, light settings): from 5 s (800 k-points) to 10 s (180 k-points, spin-polarised) on 16 vCPUs, summing to 22 s.", "The learned potential PET-OMat, finite-difference Hessian to precondition DFT's relaxation, 2 runs (3 atoms): 11 to 12 s each on 4 vCPUs (AMD EPYC).", "VASP, AM05 relaxation, 2 runs (3 atoms, 3 steps): 12 s (648 k-points) and 26 s (3,584 k-points) on 16 vCPUs.", "VASP, AM05 single point with band energies (3 atoms, 1,440 k-points, bands at 248 k-points): 17 s on 16 vCPUs (Intel Xeon).", "Together these used 22 vCPU-minutes."]}}